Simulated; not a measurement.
{"material": "amorphous SiO₂/largely crystalline HfO₂ with an oxide layer of 75% Nb and 25% Ta", "family": "dipole layers between amorphous silica and largely crystalline hafnia", "design": {"dopant": "Ta", "codopant": "Nb", "share": 75}, "added_cations_1e14_per_cm2": {"Nb": 5.44, "Ta": 1.81}, "method": "Learned potentials made this structure. NEP89 quenched the two films, and PET-MAD relaxed them, and then, with every mass set to 25 u, melted the middle of the stack at 5000 K, held it at 3200 K for 4.5 ps, cooled it to 1400 K in 9 ps and then to 100 K, and relaxed it. r²SCAN at 500 eV (PAW, Γ point, dipole correction) then relaxed it for up to 12 steps, towards 0.12 eV/Å. Atoms tagged 0 stayed where the potentials put them, and those tagged 2 moved as one body. The undoped stacks' and crystalline oxides' values were calculated beforehand in the DFT code, with the same PAW files. A threshold shift is the vacuum step of a blank, which is the same stack with a layer of HfO₂, less this stack's.", "check_against_measurements": "This method missed its check: for six elements, differences between mean shifts were 0.32 V off, where 0.25 was allowed and predicting no change gives 0.44. That supports a large change's direction, and not its size. The other quantities are unchecked. No measured shift was compared for Nb.", "limits": "There is no silicon channel, gate metal or fixed charge, and the layer was put at the interface by hand. The potentials have no explicit long-range electrostatics. PET-MAD's energies favour large dipoles more than r²SCAN's do, so it probably exaggerates differences between layers. The slab's free faces can set its gap. The melt's height is fixed by an assumed volume for each oxide, which the added thickness mostly repeats.", "note": "This is one small glass. Its step scatters from glass to glass by 0.6 to 1.2 V, depending on the layer, so only the mean of many is a prediction. A state's shares are as the DFT code divides it among the atoms, and another division would give other shares.", "zero_of_the_shifts": "The blank only adds HfO₂ to HfO₂, which should shift nothing, yet its vacuum step lies 0.26 ± 0.05 V from that of the stack with no layer, for an unknown cause. So the zero of these shifts is unsure by about that much, and those from the blank were mostly more negative than the measured ones.", "threshold_shift_of_all_cells_V": {"mean": -0.292, "standard_error": 0.065, "cells": 128, "mean_from_the_stack_with_no_layer": -0.027}, "r2SCAN": {"vacuum_step_hafnia_less_silica_eV": -1.356, "slab_gap_eV": 3.139, "highest_filled_state_shares": {"O": 0.95, "Si": 0.0, "Hf": 0.05, "Nb": 0.0, "Ta": 0.0}, "lowest_empty_state_shares": {"O": 0.32, "Si": 0.0, "Hf": 0.05, "Nb": 0.61, "Ta": 0.02}, "threshold_shift_V": -0.572, "largest_force_left_eV_per_angstrom": 0.097, "dopants": {"Nb": {"effective_coordination_number": 4.85, "oxygen_bond_angstrom": 1.94, "share_of_its_oxygens_on_Si": 0.0, "share_of_its_oxygens_on_Hf": 0.84}, "Ta": {"effective_coordination_number": 4.75, "oxygen_bond_angstrom": 1.923, "share_of_its_oxygens_on_Si": 0.3, "share_of_its_oxygens_on_Hf": 0.3}}, "Si_O_Si_bridges": 46, "oxygens_on_one_Si": 4, "O_O_bonds": 0}, "structure_from_the_learned_potentials": {"cell_angstrom": [10.5, 10.5, 30.0], "elements": "O O O O Si O O Si Si Si O O Si O O O O Si Si O O O O O Si Si O Si O O O O O Si Si Si O Si Si Si Si O O O O O O Si O O O O O O O O O O Si Si Si O O Si O O Si O O O Si O O O O O Hf O O Hf O O O O Hf O O O O O O O Hf O Hf O Hf O O Hf O O Hf Hf Hf Hf O Hf Hf O O Hf O O Hf O O O O O O Hf Hf O Hf O O O O O Hf Hf Hf O O Hf O Hf O O Hf O O O O O O O O O O O O Nb Nb Nb O O O Nb Ta O O O O Nb O Ta Nb O O O", "tags": "1011010000011000100100010110010101111111100011011001010111101110100100012111122221221221111122111222111211122112121221212111211212122222122112221111111111111111111111111111", "positions_angstrom": [[2.476, 6.909, 10.255], [8.428, 9.501, 7.479], [1.27, 2.542, 9.646], [0.914, 6.097, 12.982], [6.46, 1.243, 6.003], [6.745, 3.872, 11.965], [7.334, 5.438, 5.72], [0.918, 10.482, 6.517], [5.293, 10.36, 8.247], [8.407, 6.592, 6.178], [3.147, 2.494, 6.086], [9.089, 4.853, 12.439], [6.524, 7.922, 11.027], [2.041, 4.934, 6.056], [6.105, 4.55, 7.969], [6.341, 0.931, 7.595], [5.212, 10.439, 9.843], [0.314, 2.493, 8.33], [7.405, 8.448, 8.175], [1.791, 10.018, 10.114], [0.814, 1.424, 7.239], [8.409, 8.034, 5.348], [5.873, 8.886, 7.786], [4.546, 5.195, 10.152], [0.693, 5.272, 6.924], [5.235, 10.387, 11.474], [5.537, 1.393, 12.032], [3.574, 0.929, 6.131], [9.287, 2.164, 8.723], [5.4, 2.857, 9.86], [3.861, 0.274, 7.607], [3.764, 9.919, 11.968], [2.281, 0.068, 5.619], [0.491, 9.487, 9.301], [2.458, 6.113, 13.575], [0.117, 5.051, 12.02], [7.18, 6.572, 11.628], [0.996, 6.648, 9.668], [9.063, 1.315, 10.095], [7.506, 5.237, 12.536], [2.217, 10.258, 11.664], [7.872, 6.982, 7.67], [10.147, 10.115, 5.568], [5.003, 0.852, 5.333], [6.364, 9.285, 11.93], [0.13, 7.995, 9.766], [0.218, 3.897, 7.588], [6.341, 2.506, 11.146], [2.031, 1.351, 11.934], [9.927, 5.966, 6.153], [1.153, 6.205, 8.151], [4.97, 7.615, 10.667], [7.592, 0.254, 5.342], [1.244, 9.364, 12.594], [3.555, 4.084, 8.096], [7.564, 1.591, 10.567], [3.597, 6.071, 12.433], [5.297, 5.934, 18.768], [0.984, 2.356, 11.25], [6.264, 4.364, 6.338], [3.884, 6.45, 10.878], [9.674, 10.354, 9.718], [0.165, 5.539, 10.484], [4.898, 4.13, 9.01], [9.961, 1.822, 11.35], [6.743, 2.852, 5.888], [3.355, 4.049, 6.471], [1.05, 3.728, 12.084], [0.94, 9.397, 7.721], [4.732, 4.597, 5.782], [8.635, 9.6, 5.87], [7.442, 8.378, 9.778], [4.538, 9.524, 22.852], [8.044, 2.152, 15.66], [2.181, 1.353, 18.646], [5.807, 0.372, 20.502], [1.893, 0.2, 16.969], [7.307, 0.778, 24.612], [2.009, 9.523, 22.646], [0.767, 2.525, 24.234], [7.306, 7.781, 24.623], [7.816, 6.167, 19.129], [7.306, 4.274, 24.618], [4.863, 4.279, 24.66], [7.703, 7.562, 14.918], [4.863, 7.773, 24.663], [4.542, 2.527, 22.847], [6.063, 0.611, 16.552], [8.427, 0.62, 20.983], [6.548, 3.695, 19.437], [4.731, 4.572, 20.791], [3.332, 7.96, 21.056], [6.012, 2.525, 24.24], [9.785, 9.524, 22.855], [4.262, 7.719, 19.333], [0.685, 4.098, 17.324], [1.473, 2.158, 20.406], [4.865, 0.777, 24.663], [7.258, 6.034, 22.663], [6.01, 9.524, 24.244], [0.467, 7.714, 20.733], [8.382, 7.679, 21.14], [9.635, 0.423, 19.031], [0.761, 6.025, 24.236], [7.985, 2.563, 20.414], [7.134, 9.337, 20.5], [8.524, 9.244, 19.024], [3.424, 7.775, 23.132], [6.006, 6.026, 24.244], [8.399, 4.522, 21.056], [6.202, 7.254, 16.678], [8.671, 7.777, 23.145], [4.808, 2.201, 18.344], [7.256, 9.526, 22.659], [6.484, 5.675, 20.693], [4.54, 6.027, 22.844], [10.119, 4.279, 24.665], [3.113, 0.848, 20.987], [2.06, 7.778, 24.61], [0.547, 0.308, 20.528], [9.787, 6.029, 22.851], [9.658, 6.277, 20.4], [6.724, 2.419, 17.251], [0.958, 10.076, 15.264], [3.426, 4.276, 23.128], [2.692, 4.831, 14.556], [10.335, 1.375, 17.224], [2.013, 2.528, 22.646], [5.881, 7.635, 20.62], [2.06, 4.272, 24.603], [1.691, 9.146, 20.612], [3.428, 0.775, 23.129], [8.674, 4.277, 23.143], [10.12, 0.777, 24.663], [9.789, 2.529, 22.851], [0.765, 9.523, 24.236], [10.391, 6.432, 18.503], [8.677, 0.776, 23.14], [2.06, 0.773, 24.6], [2.709, 3.705, 19.685], [4.25, 0.498, 19.348], [2.01, 6.032, 22.65], [10.118, 7.773, 24.667], [7.262, 2.531, 22.657], [2.647, 6.597, 18.781], [0.628, 4.806, 20.36], [6.164, 8.88, 14.765], [8.539, 6.402, 16.467], [0.437, 9.515, 18.062], [0.464, 7.633, 16.092], [8.336, 3.953, 17.385], [0.308, 3.354, 15.038], [2.546, 1.941, 15.965], [9.574, 2.871, 16.372], [7.037, 5.704, 17.442], [5.49, 9.395, 16.428], [9.408, 8.109, 13.937], [2.969, 9.383, 18.971], [5.461, 9.229, 18.504], [4.522, 4.054, 18.918], [0.728, 8.554, 14.252], [7.21, 5.778, 14.03], [3.131, 4.445, 17.398], [3.657, 9.75, 16.415], [2.393, 7.53, 14.334], [9.767, 8.049, 17.365], [5.799, 4.239, 16.989], [2.06, 3.694, 15.938], [1.5, 5.172, 18.746], [9.972, 2.446, 19.848], [7.863, 1.519, 18.622], [8.491, 8.911, 16.374]]}, "structure_after_r2SCAN": {"cell_angstrom": [10.5, 10.5, 30.0], "elements": "O O O O Si O O Si Si Si O O Si O O O O Si Si O O O O O Si Si O Si O O O O O Si Si Si O Si Si Si Si O O O O O O Si O O O O O O O O O O Si Si Si O O Si O O Si O O O Si O O O O O Hf O O Hf O O O O Hf O O O O O O O Hf O Hf O Hf O O Hf O O Hf Hf Hf Hf O Hf Hf O O Hf O O Hf O O O O O O Hf Hf O Hf O O O O O Hf Hf Hf O O Hf O Hf O O Hf O O O O O O O O O O O O Nb Nb Nb O O O Nb Ta O O O O Nb O Ta Nb O O O", "tags": "1011010000011000100100010110010101111111100011011001010111101110100100012111122221221221111122111222111211122112121221212111211212122222122112221111111111111111111111111111", "positions_angstrom": [[2.504, 6.91, 10.264], [8.428, 9.501, 7.479], [1.255, 2.508, 9.663], [0.997, 6.049, 13.036], [6.46, 1.243, 6.003], [6.816, 3.829, 11.887], [7.334, 5.438, 5.72], [0.918, 10.482, 6.517], [5.293, 10.36, 8.247], [8.407, 6.592, 6.178], [3.147, 2.494, 6.086], [9.139, 4.869, 12.43], [6.546, 7.914, 11.035], [2.041, 4.934, 6.056], [6.105, 4.55, 7.969], [6.341, 0.931, 7.595], [5.204, 10.427, 9.842], [0.314, 2.493, 8.33], [7.405, 8.448, 8.175], [1.825, 9.976, 10.11], [0.814, 1.424, 7.239], [8.409, 8.034, 5.348], [5.873, 8.886, 7.786], [4.565, 5.186, 10.153], [0.693, 5.272, 6.924], [5.238, 10.373, 11.47], [5.545, 1.384, 12.02], [3.574, 0.929, 6.131], [9.287, 2.164, 8.723], [5.384, 2.839, 9.842], [3.861, 0.274, 7.607], [3.77, 9.917, 11.984], [2.281, 0.068, 5.619], [0.511, 9.475, 9.302], [2.564, 6.018, 13.61], [0.175, 5.034, 12.039], [7.197, 6.557, 11.638], [1.025, 6.648, 9.67], [9.057, 1.302, 10.08], [7.54, 5.188, 12.493], [2.212, 10.19, 11.671], [7.872, 6.982, 7.67], [10.147, 10.115, 5.568], [5.003, 0.852, 5.333], [6.369, 9.278, 11.932], [0.142, 7.984, 9.763], [0.218, 3.897, 7.588], [6.35, 2.467, 11.1], [1.934, 1.264, 11.974], [9.927, 5.966, 6.153], [1.153, 6.205, 8.151], [4.993, 7.607, 10.664], [7.592, 0.254, 5.342], [1.286, 9.206, 12.564], [3.555, 4.084, 8.096], [7.536, 1.519, 10.506], [3.66, 6.009, 12.429], [5.463, 5.637, 18.798], [0.951, 2.318, 11.266], [6.264, 4.364, 6.338], [3.911, 6.442, 10.882], [9.711, 10.356, 9.729], [0.233, 5.535, 10.513], [4.898, 4.13, 9.01], [9.904, 1.859, 11.349], [6.743, 2.852, 5.888], [3.355, 4.049, 6.471], [1.077, 3.693, 12.095], [0.94, 9.397, 7.721], [4.732, 4.597, 5.782], [8.635, 9.6, 5.87], [7.456, 8.378, 9.781], [4.607, 9.172, 22.947], [8.14, 1.864, 15.691], [2.286, 1.014, 18.667], [5.852, -0.118, 20.478], [1.911, 0.033, 16.889], [7.376, 0.425, 24.707], [2.078, 9.17, 22.741], [0.836, 2.172, 24.329], [7.376, 7.428, 24.719], [7.979, 5.839, 19.136], [7.376, 3.92, 24.713], [4.932, 3.926, 24.756], [7.78, 7.327, 14.968], [4.932, 7.42, 24.758], [4.611, 2.174, 22.942], [6.166, 0.292, 16.63], [8.502, 0.304, 21.065], [6.695, 3.372, 19.488], [4.893, 4.305, 20.818], [3.412, 7.571, 21.162], [6.081, 2.172, 24.336], [9.854, 9.171, 22.95], [4.36, 7.382, 19.434], [0.787, 3.867, 17.29], [1.604, 1.821, 20.452], [4.934, 0.424, 24.758], [7.327, 5.68, 22.758], [6.079, 9.172, 24.339], [0.548, 7.403, 20.827], [8.446, 7.243, 21.215], [9.756, 0.102, 19.046], [0.831, 5.672, 24.332], [8.14, 2.25, 20.466], [7.296, 9.004, 20.621], [8.67, 8.918, 19.124], [3.493, 7.422, 23.227], [6.075, 5.673, 24.339], [8.53, 4.197, 21.132], [6.312, 6.934, 16.653], [8.74, 7.424, 23.24], [4.94, 1.891, 18.442], [7.326, 9.174, 22.754], [6.676, 5.409, 20.731], [4.61, 5.674, 22.939], [10.188, 3.926, 24.76], [3.212, 0.511, 21.043], [2.129, 7.425, 24.705], [0.652, -0.034, 20.544], [9.856, 5.676, 22.946], [9.815, 5.937, 20.437], [6.846, 2.101, 17.316], [0.95, 9.858, 15.224], [3.496, 3.923, 23.224], [2.779, 4.72, 14.569], [10.446, 1.15, 17.241], [2.082, 2.175, 22.741], [5.998, 7.335, 20.672], [2.129, 3.919, 24.698], [1.805, 8.815, 20.733], [3.498, 0.422, 23.224], [8.744, 3.924, 23.239], [10.189, 0.424, 24.758], [9.858, 2.176, 22.946], [0.834, 9.17, 24.331], [10.561, 6.148, 18.546], [8.746, 0.423, 23.236], [2.129, 0.42, 24.695], [2.851, 3.363, 19.74], [4.302, 0.137, 19.35], [2.08, 5.679, 22.745], [10.187, 7.42, 24.763], [7.331, 2.178, 22.752], [2.803, 6.222, 18.849], [0.752, 4.449, 20.381], [6.231, 8.618, 14.792], [8.664, 6.078, 16.46], [0.529, 9.25, 17.996], [0.544, 7.356, 16.037], [8.459, 3.644, 17.435], [0.389, 3.164, 15.012], [2.607, 1.736, 15.9], [9.67, 2.622, 16.356], [7.15, 5.417, 17.454], [5.504, 9.117, 16.443], [9.449, 7.895, 13.932], [3.061, 9.0, 19.12], [5.463, 8.826, 18.413], [4.682, 3.754, 18.975], [0.774, 8.342, 14.202], [7.213, 5.624, 14.005], [3.225, 4.113, 17.434], [3.676, 9.589, 16.47], [2.521, 7.435, 14.365], [9.904, 7.722, 17.372], [5.922, 3.922, 17.046], [2.144, 3.497, 15.894], [1.652, 4.813, 18.773], [10.106, 2.11, 19.905], [7.994, 1.205, 18.678], [8.588, 8.612, 16.458]]}, "run_times": ["melt and quench of 2 cells with the learned potential PET-MAD, 64 runs (172 atoms): 2,526 to 6,703 s each on 4 vCPUs (AMD EPYC, Intel Xeon).", "r²SCAN relaxation, 128 runs (172 atoms): 105 to 1,336 s each on 16 vCPUs (AMD EPYC, Intel Xeon).", "HSE06 single point, 4 runs (172 atoms): 536 to 884 s each on 16 vCPUs (AMD EPYC)."]}